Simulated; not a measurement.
{"property": "hyperfine couplings of a paramagnetic defect, as ESR and ENDOR would see them", "host": "4H-SiC", "formula": "SiC", "defect": "Al on a site of Si next to Cl on a site of C", "symbol": "Al_Si–Cl_C", "charge": -1, "spin_S": "1/2", "lies_on": "the hexagonal site of C and the quasi-cubic site of Si", "method": "Every coupling is calculated by DFT, and not measured, in the plane-wave PAW program VASP 6.6.1 (a patched build), with the tensors as in Szász, Hornos, Marsman and Gali (Phys. Rev. B 88, 075202). Each is under its method's name: the screened hybrid HSE06; DD-PBE0, an unscreened hybrid with a share of 1/ε∞ = 0.151 of exact exchange (with ε∞ from r²SCAN in our DFT code); the meta-GGA r²SCAN; or the GGA PBEsol. With less exact exchange a trapped carrier tends to spread further. The cell has 160 sites, on r²SCAN's lattice from our DFT code, with the Γ point alone, a cutoff of 400 eV and the PAW files Al_GW, C, Cl_GW and Si_GW. The starting structure and the spin came from an earlier search over sites, shapes and spins, in r²SCAN and HSE06 in our DFT code. HSE06 relaxed it at that spin, aiming at forces under 0.05 eV/Å. Each method was then made self-consistent at that one structure and spin, from HSE06's orbitals. To show the one k-point's error, which is probably smaller in the hybrids, PBEsol was also run on a 2×2×2 Monkhorst–Pack mesh. The contact term includes VASP's perturbative term for the core's polarisation at C, which VASP finds with a GGA's potential in every method. It leaves out the frozen core's polarisation at Al, Cl and Si. The calculation is scalar-relativistic, with no spin–orbit coupling, and so has no g shift and no orbital term. It has no vibrations either. Nuclear spins, moments and abundances are from EasySpin's table, after Stone (IAEA INDC(NDS)-0658 and 0650).", "lab_check": "For nuclei other than transition-metal guests' own, the method passed its check against 73 measured couplings of 45 centres: HSE06's median error in a coupling's size was 7%, with 65 within 30%. DD-PBE0's was 7%, r²SCAN's 10% and PBEsol's 19%. HSE06's median error in 16 measured quadrupole couplings' sizes was 8%, and 58 of 71 centres had the point group of their source's model. Signs weren't checked, and many of the measured values were read from abstracts or from others' tables. Another 8 measured centres have no finished calculation.", "known_error": "In tests in HSE06 on a few centres, the largest coupling of the atom with the most spin changed by up to 7% in a cell twice as large (5 centres, in SiC, AlN, Si₃N₄ and HfO₂), by up to 3% with a higher cutoff and finer grids (9 centres), and by under 1% when relaxed further (10). In the first two of those tests, weaker couplings changed by up to 11% and 6%. All of those were at the Γ point. For five more centres in smaller cells of InGaZnO₄, In₂O₃ and ZnO, three of them at a mean-value point, the higher cutoff and finer grids changed none by over 4%. In narrower gaps the spin reaches further, and the errors are larger: for Se⁺ in Si, in PBEsol, 512 sites on a mesh changed the nearest Si's coupling by about 20%, and a weaker one by over a factor of two. Each PAW file was tested on a few small radicals or free ions, against all-electron X2C in PySCF in the same functional, with the coupling's operator by our own code. Each isotope below has VASP's error in a for the worst test with s-like spin, and for the worst with pure p or d spin, whose a comes from polarisation alone, where there was such a test. Those errors are percentages of the all-electron HSE06 value, and a positive one lies on the side away from zero. With p or d spin, much of r²SCAN's and PBEsol's difference from HSE06 in a is this error in the core's treatment, so b and the atoms' spins compare the functionals more fairly. The field gradients weren't tested in that way. Quadrupole couplings of B, Zn, Ga, Ge and In may be somewhat off. Searching 61 defects again, with three times the random moves, found a lower state at 7 of their 183 stable charges (4%).", "definitions": "Couplings are for H = S·A·I, with the state's whole spin S, and include the sign of the isotope's magnetic moment. The isotropic part a is the contact term. The axial part b is half of the dipolar principal value of largest size, so an axial tensor has a + 2b along its axis and a − b across it. At g = 2, 28.0 MHz splits a line by 1 mT. Vzz is the electric field gradient's principal value of largest size, and η is |Vxx − Vyy|/|Vzz|. In the methods other than HSE06, b and Vzz are from the principal values whose axes lie nearest to HSE06's. An atom's spin is the net spin, in electrons, of all the space that is nearer to it than to any other atom, so a vacancy's is shared among its neighbours. The parts by angular momentum are those within its PAW sphere, which misses much of a diffuse orbital and can take in some of a neighbour's. Places are in Å from the defect's middle. They and the axes are in the Cartesian frame of the primitive cell below. A small v is a vacancy.", "notes": ["The quadrupole coupling of Al may be somewhat too small, through its PAW file."], "structure_in_HSE06": {"in_words": "One Cl lies on a 4-fold site of C, with 3 Si at 2.17 to 2.60 Å and 1 Al at 2.25 Å. One Al lies 0.30 Å from a 4-fold site of Si, with 3 C at 1.92 to 1.93 Å and 1 Cl at 2.25 Å. Those two atoms are 2.25 Å apart. Of the host's other atoms, these have drawn together: Si–Si from 3.08 to 2.49 Å, Si–Si from 3.08 to 2.48 Å and Si–Si from 3.08 to 2.48 Å.", "atoms_as_element_x_y_z_spin": ["Cl -0.92 -0.53 -0.37 0.02", "Al 0.92 0.53 0.37 0.00", "C 2.31 -0.55 -0.39 0.00", "C 0.68 2.28 -0.39 0.00", "C 0.68 0.39 2.27 0.00", "Si -2.65 0.54 0.38 0.00", "Si -0.86 -0.50 -2.83 0.32", "Si -0.86 -2.96 0.53 0.00"]}, "spin_on_all_atoms_by_element": {"HSE06": {"Al": 0.0, "C": 0.29, "Cl": 0.02, "Si": 0.69}, "DD-PBE0": {"Al": 0.0, "C": 0.3, "Cl": 0.02, "Si": 0.69}, "r²SCAN": {"Al": 0.0, "C": 0.29, "Cl": 0.02, "Si": 0.69}, "PBEsol": {"Al": 0.0, "C": 0.31, "Cl": 0.02, "Si": 0.67}, "PBEsol on the mesh": {"Al": 0.0, "C": 0.32, "Cl": 0.02, "Si": 0.66}}, "isotopes": {"³⁵Cl": {"I": "3/2", "γ/2π_MHz/T": 4.177, "Q_barn": -0.0817, "natural_abundance_percent": 75.78, "tests_on_radicals": {"with s-like spin": {"all_electron_a_in_HSE06_MHz": 75.1, "VASP's_error_percent": {"HSE06": 2, "r²SCAN": -10, "PBEsol": 9}}, "with pure p spin": {"all_electron_a_in_HSE06_MHz": -17.0, "VASP's_error_percent": {"HSE06": -28, "r²SCAN": 82, "PBEsol": -97}}, "VASP's_error_in_b_in_HSE06_percent": 0}}, "²⁷Al": {"I": "5/2", "γ/2π_MHz/T": 11.103, "Q_barn": 0.1466, "natural_abundance_percent": 100.0, "tests_on_radicals": {"with s-like spin": {"all_electron_a_in_HSE06_MHz": 640, "VASP's_error_percent": {"HSE06": -1, "r²SCAN": -5, "PBEsol": 0}}, "with pure p spin": {"all_electron_a_in_HSE06_MHz": -118, "VASP's_error_percent": {"HSE06": 4, "r²SCAN": 11, "PBEsol": -4}}, "VASP's_error_in_b_in_HSE06_percent": 0}}, "²⁹Si": {"I": "1/2", "γ/2π_MHz/T": -8.465, "natural_abundance_percent": 4.6832, "tests_on_radicals": {"with s-like spin": {"all_electron_a_in_HSE06_MHz": -416, "VASP's_error_percent": {"HSE06": 1, "r²SCAN": -5, "PBEsol": 2}}, "with pure p spin": {"all_electron_a_in_HSE06_MHz": -145, "VASP's_error_percent": {"HSE06": 3, "r²SCAN": -15, "PBEsol": 8}}, "VASP's_error_in_b_in_HSE06_percent": -1}}, "¹³C": {"I": "1/2", "γ/2π_MHz/T": 10.708, "natural_abundance_percent": 1.07, "tests_on_radicals": {"with s-like spin": {"all_electron_a_in_HSE06_MHz": 288, "VASP's_error_percent": {"HSE06": 1, "r²SCAN": 9, "PBEsol": 5}}, "with pure p spin": {"all_electron_a_in_HSE06_MHz": 83.2, "VASP's_error_percent": {"HSE06": 5, "r²SCAN": 40, "PBEsol": 19}}, "VASP's_error_in_b_in_HSE06_percent": 3}}}, "about_the_shells": "No symmetry was imposed on the runs. The approximate point group has those of the crystal's operations that keep the nearby atoms within 0.07 Å (0.2 Å in a flexible network, if its bonds match), and the main spins and their couplings within 15%, in HSE06 or on a mesh if one was run. Spins and tensors are averaged over it, since the supercell and its k-point often have less symmetry than the defect. Where they split like nuclei by more than that, the group found is too low. A shell is the nuclei of one element that lie about as far from the defect's middle and whose principal values match within about 5% of the largest, by symmetry or by chance. Its values are their mean, and its place, neighbours and axis are those of one of them. Only the defect's own atoms, those with the most spin and the most strongly coupled are given, and none that lies nearly as close to the defect's image in the next cell. The values are for one frozen structure, whose spin can be gathered on fewer atoms than ESR finds. A real centre that hops or tunnels between like distortions shows their average, and one on another of the host's sites may differ.", "approximate_point_group": "C1", "shells": [{"nucleus": "³⁵Cl", "count": 1, "role": "the defect's own", "place_Å": "-0.92 -0.53 -0.37", "from_the_nearest_atom_with_the_most_spin_Å": 2.47, "neighbours": "2 Si at 2.17 to 2.47 Å and 1 Al at 2.25 Å", "spin_on_each_atom": {"HSE06": 0.018, "DD-PBE0": 0.018, "r²SCAN": 0.017, "PBEsol": 0.017, "PBEsol on the mesh": 0.018}, "spin_in_its_sphere_in_HSE06": {"s": 0.004, "p": 0.009, "d": 0.002}, "isotropic_a_MHz": {"HSE06": 40.6, "DD-PBE0": 39.9, "r²SCAN": 38.4, "PBEsol": 37.9, "PBEsol on the mesh": 45.8}, "axial_b_MHz": {"HSE06": 2.29, "DD-PBE0": 2.25, "r²SCAN": 2.14, "PBEsol": 2.15, "PBEsol on the mesh": 2.23}, "principal_values_in_HSE06_MHz": [45.2, 38.4, 38.2], "axis_of_b_in_HSE06": "0.08 -0.10 0.99", "quadrupole_coupling_eQVzz/h_MHz": {"HSE06": -17.3, "DD-PBE0": -17.0, "r²SCAN": -16.7, "PBEsol": -16.0, "PBEsol on the mesh": -16.6}, "η_in_HSE06": 0.74}, {"nucleus": "²⁷Al", "count": 1, "role": "the defect's own", "place_Å": "0.92 0.53 0.37", "from_the_nearest_atom_with_the_most_spin_Å": 3.8, "neighbours": "3 C at 1.92 to 1.93 Å and 1 Cl at 2.25 Å", "spin_on_each_atom": {"HSE06": 0.0, "DD-PBE0": 0.0, "r²SCAN": 0.0, "PBEsol": 0.0, "PBEsol on the mesh": 0.001}, "isotropic_a_MHz": {"PBEsol": -0.06, "PBEsol on the mesh": 3.12}, "axial_b_MHz": {"HSE06": 0.16, "DD-PBE0": 0.15, "r²SCAN": 0.15, "PBEsol": 0.15, "PBEsol on the mesh": 0.16}, "principal_values_in_HSE06_MHz": [0.55, 0.09, 0.08], "axis_of_b_in_HSE06": "0.27 0.17 0.95", "quadrupole_coupling_eQVzz/h_MHz": {"HSE06": 25.2, "DD-PBE0": 24.9, "r²SCAN": 24.4, "PBEsol": 24.1, "PBEsol on the mesh": 24.0}, "η_in_HSE06": 0.09}, {"nucleus": "²⁹Si", "count": 1, "role": "the one with the most spin in HSE06", "place_Å": "-0.86 -0.50 -2.83", "neighbours": "3 C at 1.83 to 1.84 Å, 1 Cl at 2.47 Å and 1 Si at 2.63 Å", "spin_on_each_atom": {"HSE06": 0.324, "DD-PBE0": 0.31, "r²SCAN": 0.323, "PBEsol": 0.269, "PBEsol on the mesh": 0.275}, "spin_in_its_sphere_in_HSE06": {"s": 0.016, "p": 0.132, "d": 0.017}, "isotropic_a_MHz": {"HSE06": -128, "DD-PBE0": -120, "r²SCAN": -146, "PBEsol": -111, "PBEsol on the mesh": -106}, "axial_b_MHz": {"HSE06": -45.4, "DD-PBE0": -43.8, "r²SCAN": -44.3, "PBEsol": -38.3, "PBEsol on the mesh": -39.7}, "principal_values_in_HSE06_MHz": [-218, -82.2, -82.1], "axis_of_b_in_HSE06": "0.01 0.00 1.00"}, {"nucleus": "¹³C", "count": 1, "place_Å": "-2.45 0.41 -2.90", "from_the_nearest_atom_with_the_most_spin_Å": 1.84, "neighbours": "4 Si at 1.84 to 1.90 Å", "spin_on_each_atom": {"HSE06": 0.031, "DD-PBE0": 0.031, "r²SCAN": 0.03, "PBEsol": 0.031, "PBEsol on the mesh": 0.032}, "spin_in_its_sphere_in_HSE06": {"s": 0.004, "p": 0.005}, "isotropic_a_MHz": {"PBEsol": 34.4, "PBEsol on the mesh": 23.8}, "core's_part_of_a_in_HSE06_MHz": -0.07, "axial_b_MHz": {"HSE06": 1.87, "DD-PBE0": 1.81, "r²SCAN": 1.91, "PBEsol": 1.63, "PBEsol on the mesh": 1.99}, "principal_values_in_HSE06_MHz": [37.2, 31.8, 31.4], "axis_of_b_in_HSE06": "-0.62 0.38 0.68"}, {"nucleus": "¹³C", "count": 1, "place_Å": "-0.86 -2.34 -2.90", "from_the_nearest_atom_with_the_most_spin_Å": 1.83, "neighbours": "4 Si at 1.83 to 1.90 Å", "spin_on_each_atom": {"HSE06": 0.033, "DD-PBE0": 0.033, "r²SCAN": 0.031, "PBEsol": 0.032, "PBEsol on the mesh": 0.033}, "spin_in_its_sphere_in_HSE06": {"s": 0.004, "p": 0.006}, "isotropic_a_MHz": {"HSE06": 26.5, "DD-PBE0": 26.1, "r²SCAN": 30.1, "PBEsol": 24.8, "PBEsol on the mesh": 20.5}, "core's_part_of_a_in_HSE06_MHz": -0.53, "axial_b_MHz": {"HSE06": 2.23, "DD-PBE0": 2.16, "r²SCAN": 2.28, "PBEsol": 1.97, "PBEsol on the mesh": 2.21}, "principal_values_in_HSE06_MHz": [31.0, 24.4, 24.1], "axis_of_b_in_HSE06": "-0.01 -0.67 0.74"}, {"nucleus": "²⁹Si", "count": 1, "caution": "Some of these results are doubtful; see the notes after them.", "place_Å": "-2.39 0.38 -4.80", "from_the_nearest_atom_with_the_most_spin_Å": 2.65, "neighbours": "4 C at 1.88 to 1.90 Å", "spin_on_each_atom": {"HSE06": 0.057, "DD-PBE0": 0.056, "r²SCAN": 0.055, "PBEsol": 0.052, "PBEsol on the mesh": 0.051}, "spin_in_its_sphere_in_HSE06": {"s": 0.003, "p": 0.002, "d": 0.014}, "isotropic_a_MHz": {"HSE06": -27.9, "DD-PBE0": -29.0, "r²SCAN": -25.5, "PBEsol": -32.7, "PBEsol on the mesh": -20.4}, "axial_b_MHz": {"HSE06": -1.24, "DD-PBE0": -1.32, "r²SCAN": -1.04, "PBEsol": -1.48, "PBEsol on the mesh": -1.45}, "principal_values_in_HSE06_MHz": [-30.4, -26.8, -26.5], "axis_of_b_in_HSE06": "0.85 -0.47 0.22", "notes_on_the_results": {"caution": ["Between the one k-point and the mesh, PBEsol differs by over a third in this shell's largest hyperfine coupling, so every method is rough there."]}}, {"nucleus": "¹³C", "count": 2, "place_Å": "-0.86 -4.07 -5.41", "from_the_nearest_atom_with_the_most_spin_Å": 4.39, "neighbours": "4 Si at 1.88 to 1.89 Å", "spin_on_each_atom": {"HSE06": 0.015, "DD-PBE0": 0.015, "r²SCAN": 0.015, "PBEsol": 0.015, "PBEsol on the mesh": 0.016}, "spin_in_its_sphere_in_HSE06": {"s": 0.004, "p": 0.006}, "isotropic_a_MHz": {"HSE06": 24.4, "DD-PBE0": 24.9, "r²SCAN": 24.9, "PBEsol": 26.4, "PBEsol on the mesh": 22.4}, "core's_part_of_a_in_HSE06_MHz": -0.76, "axial_b_MHz": {"HSE06": 1.28, "DD-PBE0": 1.26, "r²SCAN": 1.27, "PBEsol": 1.18, "PBEsol on the mesh": 1.38}, "principal_values_in_HSE06_MHz": [26.9, 23.1, 23.1], "axis_of_b_in_HSE06": "0.02 0.77 0.63"}, {"nucleus": "²⁹Si", "count": 1, "place_Å": "0.67 0.38 -4.79", "from_the_nearest_atom_with_the_most_spin_Å": 2.63, "neighbours": "4 C at 1.88 to 1.90 Å and 1 Si at 2.63 Å", "spin_on_each_atom": {"HSE06": 0.058, "DD-PBE0": 0.057, "r²SCAN": 0.056, "PBEsol": 0.052, "PBEsol on the mesh": 0.053}, "spin_in_its_sphere_in_HSE06": {"s": 0.002, "p": 0.002, "d": 0.015}, "isotropic_a_MHz": {"PBEsol": -16.7, "PBEsol on the mesh": -24.8}, "axial_b_MHz": {"HSE06": -1.31, "DD-PBE0": -1.36, "r²SCAN": -1.19, "PBEsol": -1.46, "PBEsol on the mesh": -1.44}, "principal_values_in_HSE06_MHz": [-16.8, -12.9, -12.7], "axis_of_b_in_HSE06": "0.84 0.54 -0.02"}], "agreement_between_methods": {"about": "Each is against HSE06. The overlap is 1 − Σ|s − s′|/Σ(|s| + |s′|) over all atoms, and is 1 where their spins are the same. The counts and the mean are over the shells above that have a principal value of 5 MHz or more in HSE06, and the mean is of the changes' sizes, in the principal value whose axis lies nearest to that of HSE06's largest.", "DD-PBE0": {"overlap_of_the_atoms'_spins": 0.98, "shells_with_the_same_sign_of_a": "7 of 7", "same_strongest_shell": true, "mean_change_in_the_largest_principal_value_percent": 3}, "r²SCAN": {"overlap_of_the_atoms'_spins": 0.99, "shells_with_the_same_sign_of_a": "7 of 7", "same_strongest_shell": true, "mean_change_in_the_largest_principal_value_percent": 9}, "PBEsol": {"overlap_of_the_atoms'_spins": 0.92, "shells_with_the_same_sign_of_a": "7 of 7", "same_strongest_shell": true, "mean_change_in_the_largest_principal_value_percent": 10}}, "host_crystal": {"space_group": "P6_3mc", "primitive_cell_Å": ["3.0779 0.0000 0.0000", "-1.5390 2.6655 0.0000", "0.0000 0.0000 10.0772"], "supercell_matrix": [[0, 4, 0], [2, -1, -1], [-5, -2, 0]], "nearest_image_Å": 12.3}, "run_times": ["a rough start in PBEsol or PBEsol+U, an HSE06 relaxation, and the couplings in HSE06 and then in the three other methods, and in PBEsol on a mesh, in VASP (160 atoms): 2,921 s on 16 vCPUs (Intel Xeon)."]}